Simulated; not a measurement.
{"formula": "Pt2CuGe", "space_group": "P4/mmm", "property": "electric field gradients and quadrupole couplings", "method": {"name": "r²SCAN", "program": "dft", "known_error": "These runs use's own PAW data, which differ from the ground state's."}, "notes": ["The gradients are for atoms at rest. Vzz is the tensor's principal value of largest size. A coupling is the size of eQVzz/h, for the isotope's tabulated quadrupole moment Q (Stone, IAEA, INDC(NDS)-0833, 2021).", "Spin–orbit coupling is left out, which can move the gradients at and beside Pt. In our tests it moved some heavy elements' by next to nothing, and Bi's in Bi₂Se₃ by over half.", "We haven't compared a gradient at Pt with measurement, so the known error doesn't cover it."], "caution": "Some of these results are doubtful; see the notes after them.", "values": {"sites": {"Pt": {"Vzz_1e21_V_per_m2": -19.1, "asymmetry": 0.5, "Vzz_axis": "at right angles to c"}, "Cu": {"Vzz_1e21_V_per_m2": -5.29, "asymmetry": 0.0, "isotope": "63Cu", "quadrupole_coupling_size_MHz": 28.1, "highest_NQR_line_MHz": 14.1}, "Ge": {"Vzz_1e21_V_per_m2": -3.56, "asymmetry": 0.0, "isotope": "73Ge", "quadrupole_coupling_size_MHz": 16.9, "highest_NQR_line_MHz": 2.81}}}, "structure": {"cell": {"a": 3.938, "c": 3.666}, "sites": [["Pt", "2e", 0, 0.5, 0.5], ["Cu", "1a", 0, 0, 0], ["Ge", "1c", 0.5, 0.5, 0]], "relaxed_in": "r²SCAN", "starting_structure": "a calculated one from the Alexandria database"}, "ground_state": {"method": "r²SCAN", "program": "dft", "energy_above_hull_meV_per_atom": 98, "magnetic_order": "none"}, "notes_on_the_results": {"notes": ["By Löwdin's projections in the DFT code, Pt's d orbitals hold 9.06 electrons, and dxy + dx²−y² − (dxz + dyz)/2 − dz² is −0.06, with z along the axis of Vzz. These counts move charge from anions to cations, so they compare only between sites with like neighbours, and to about 0.03 electron. A positive imbalance makes Vzz more positive, but uneven p orbitals, which aren't counted, often outweigh it.", "The gradient at Pt is what is left of large parts that cancel.", "At Cu and Ge, a coarser mesh of k-points may change the gradient by up to a quarter, or by 0.04 × 10²¹ V/m² where it is small.", "The remaining notes are on the crystal's structure and ground state.", "The crystal lies 98 meV per atom above another structure of this formula, one built by analogy with a form of Pt₂CuB, in space group Cmcm."]}, "run_times": {"this_property": ["r²SCAN single point with electric field gradients (4 atoms, 16,800 k-points): 58 s on 4 vCPUs (Intel Xeon).", "r²SCAN single point with electric field gradients on a coarser k-mesh as a check (4 atoms, 6,750 k-points): 67 s on 4 vCPUs (Intel Xeon).", "r²SCAN single point (4 atoms, 3,718 k-points): 62 s on 4 vCPUs (Intel Xeon).", "Together these used 12 vCPU-minutes."]}}